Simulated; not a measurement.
{"material": "amorphous Al₂Si₂O₇ on monolayer MoSe₂", "family": "amorphous insulators on monolayer channels", "design": {"channel": "MoSe2", "host": "Si", "guest": "Al", "share": 0.5, "nitrogen": 0}, "what": "one cell of amorphous Al₂Si₂O₇", "formula": "Al22O77Si22", "method": "Quenched from the melt with the learned potential PET-MAD, which also gave the vibrations, and relaxed with its cell in r²SCAN (our DFT code). The gap with vibrations is from one snapshot, so its difference from the gap at rest is noisy. A gap is at Γ. It passes over one filled level for every 20 anions, and up to as many empty ones that are spread over fewer than ten atoms. The optical permittivity is from r²SCAN in VASP.", "check_against_measurements": {"summary": "This method failed its check, against 20 barriers for holes by photoemission on MoS₂ and WS₂ of one or more layers. A change of insulator was 1.31 eV off (root mean square), where 0.5 was allowed and predicting no change gives 1.28. The values were 1.0 eV off, and the worst, one each of TiO₂ and ZnO, 2.5 eV. Three changes of channel on silica were 0.95 eV off, against 0.57. Six conduction edges by internal photoemission were from 0.4 eV too low to 1.4 eV too high. These figures are from before hydrogen was tethered to the anions in the melt. The channel's gap, which the barrier for electrons subtracts, is unchecked, as are the density, the permittivity and the bonds.", "properties": {}}, "caveats": ["By our own rule, a cell is partly crystallised if its cations' strongest Bragg peak is over half a perfect crystal's. Glassy ones have 0.15 to 0.4 of it, and some lie between.", "The hybrid's gaps of these glasses can miss those of real films by about 2 eV either way. Silica's is 9.9 eV against a measured 8.9 (Afanas'ev and Stesmans, 2000)."], "quench_ps": 13.8, "partly_crystallised": false, "density_g_cm3": 2.221, "optical_permittivity_zz": 2.167, "gap_ev": {"r2scan": 5.203, "hse06": 6.295, "dielectric_dependent_pbe0": 9.22, "dielectric_dependent_pbe0_with_vibrations": 8.784}, "cations": {"Al": {"anions_around": 4.227, "median_bond_angstrom": 1.783}, "Si": {"anions_around": 4.0, "median_bond_angstrom": 1.62}}, "largest_force_left_ev_angstrom": 0.061, "structure_from_learned_potential": {"lattice_angstrom": [[12.226, 0.0, 0.0], [0.0, 12.226, 0.0], [0.0, 0.0, 12.226]], "sites_fractional": [["O", 0.9758, 0.1618, 0.9932], ["O", 0.7204, 0.4867, 0.1079], ["O", 0.4977, 0.292, 0.1968], ["O", 0.8921, 0.4316, 0.7654], ["Al", 0.4154, 0.5443, 0.1316], ["O", 0.5004, 0.3901, 0.8087], ["Al", 0.695, 0.2099, 0.9405], ["O", 0.8964, 0.1061, 0.566], ["Al", 0.5959, 0.3952, 0.1322], ["O", 0.4941, 0.7461, 0.6032], ["O", 0.4614, 0.3812, 0.4248], ["O", 0.8836, 0.5809, 0.0091], ["Si", 0.5561, 0.6385, 0.5549], ["O", 0.2015, 0.6713, 0.8008], ["Al", 0.4638, 0.8835, 0.8724], ["O", 0.3773, 0.9908, 0.8917], ["Al", 0.3433, 0.118, 0.9285], ["Al", 0.0324, 0.4227, 0.7526], ["Al", 0.1215, 0.9723, 0.3816], ["Al", 0.2226, 0.0113, 0.1867], ["Si", 0.1933, 0.2327, 0.6283], ["O", 0.6224, 0.2628, 0.0541], ["Si", 0.9834, 0.1628, 0.4871], ["Si", 0.966, 0.3612, 0.3475], ["O", 0.1396, 0.9964, 0.0434], ["Al", 0.3928, 0.3393, 0.2903], ["Si", 0.0583, 0.9043, 0.9888], ["O", 0.1285, 0.3371, 0.0702], ["Al", 0.5202, 0.494, 0.359], ["O", 0.1446, 0.3036, 0.7412], ["O", 0.6992, 0.0663, 0.6839], ["Si", 0.3692, 0.0578, 0.6328], ["O", 0.6829, 0.6881, 0.0439], ["O", 0.0478, 0.8039, 0.0749], ["O", 0.4784, 0.0987, 0.7026], ["O", 0.2506, 0.0235, 0.343], ["Si", 0.7918, 0.6431, 0.4771], ["Al", 0.4196, 0.4583, 0.9121], ["O", 0.0852, 0.2122, 0.5597], ["O", 0.4193, 0.4851, 0.2581], ["O", 0.5551, 0.862, 0.149], ["O", 0.3799, 0.7874, 0.7819], ["Si", 0.9995, 0.5798, 0.9462], ["Si", 0.0919, 0.7491, 0.8002], ["O", 0.9871, 0.7538, 0.2791], ["O", 0.5174, 0.5347, 0.6335], ["O", 0.2799, 0.4056, 0.9153], ["O", 0.0292, 0.4536, 0.4204], ["O", 0.4119, 0.1928, 0.0264], ["O", 0.8555, 0.7587, 0.4722], ["O", 0.4077, 0.109, 0.5176], ["Al", 0.2153, 0.6698, 0.0791], ["Si", 0.561, 0.7504, 0.0721], ["O", 0.761, 0.6008, 0.3556], ["O", 0.1114, 0.9248, 0.2419], ["O", 0.251, 0.1124, 0.6638], ["O", 0.0309, 0.0742, 0.4047], ["O", 0.064, 0.4904, 0.6334], ["O", 0.2857, 0.7411, 0.9793], ["O", 0.0615, 0.4683, 0.8908], ["Si", 0.5955, 0.0538, 0.7605], ["Si", 0.5134, 0.1954, 0.1065], ["O", 0.1938, 0.7286, 0.2046], ["O", 0.264, 0.3457, 0.2342], ["Si", 0.7486, 0.5764, 0.0096], ["O", 0.7697, 0.0945, 0.9642], ["Al", 0.1406, 0.7579, 0.5628], ["O", 0.723, 0.5264, 0.8882], ["O", 0.5107, 0.3065, 0.6303], ["O", 0.4761, 0.9866, 0.3194], ["O", 0.3597, 0.2219, 0.8188], ["O", 0.3548, 0.9762, 0.1447], ["O", 0.4911, 0.4549, 0.0405], ["O", 0.522, 0.6117, 0.4327], ["O", 0.0631, 0.6542, 0.4909], ["O", 0.6871, 0.6534, 0.5595], ["Al", 0.411, 0.2706, 0.501], ["Si", 0.0071, 0.5332, 0.5235], ["Al", 0.381, 0.0735, 0.3768], ["Si", 0.0825, 0.7982, 0.2039], ["O", 0.1704, 0.1548, 0.1639], ["O", 0.0549, 0.3019, 0.2704], ["O", 0.4868, 0.6631, 0.1352], ["Al", 0.9838, 0.7608, 0.4183], ["Si", 0.4819, 0.9669, 0.1888], ["O", 0.5128, 0.785, 0.9563], ["Al", 0.8372, 0.0808, 0.6851], ["O", 0.7601, 0.3149, 0.8797], ["O", 0.3705, 0.928, 0.6274], ["Al", 0.7595, 0.496, 0.2612], ["O", 0.6269, 0.4412, 0.2741], ["O", 0.9231, 0.2653, 0.4291], ["O", 0.29, 0.3003, 0.574], ["Al", 0.1085, 0.1425, 0.03], ["Si", 0.5566, 0.4231, 0.6868], ["O", 0.278, 0.7425, 0.5848], ["Al", 0.2373, 0.2857, 0.8523], ["O", 0.9381, 0.9539, 0.9693], ["O", 0.8767, 0.5546, 0.5335], ["Si", 0.3182, 0.6914, 0.8625], ["O", 0.098, 0.5887, 0.0368], ["O", 0.2056, 0.1707, 0.931], ["O", 0.3785, 0.2144, 0.3621], ["O", 0.5779, 0.935, 0.8041], ["Si", 0.8957, 0.0756, 0.9334], ["O", 0.9957, 0.674, 0.8545], ["O", 0.5914, 0.1667, 0.8412], ["O", 0.2825, 0.5407, 0.0802], ["Al", 0.1773, 0.4583, 0.0097], ["O", 0.0664, 0.7852, 0.6788], ["Si", 0.7697, 0.4246, 0.8105], ["Al", 0.4867, 0.2426, 0.764], ["O", 0.3958, 0.5875, 0.8629], ["O", 0.9094, 0.0835, 0.8015], ["O", 0.0933, 0.8543, 0.461], ["Si", 0.158, 0.2895, 0.1918], ["O", 0.6863, 0.4198, 0.7046], ["O", 0.8696, 0.4114, 0.276], ["O", 0.5491, 0.0748, 0.141], ["O", 0.1074, 0.8572, 0.8759], ["Si", 0.3801, 0.7965, 0.6434]]}, "structure_after_r2scan": {"lattice_angstrom": [[12.096, 0.375, 0.068], [0.375, 12.188, -0.174], [0.068, -0.174, 12.407]], "sites_fractional": [["O", 0.9753, 0.1578, 0.991], ["O", 0.7233, 0.4798, 0.1063], ["O", 0.501, 0.291, 0.1968], ["O", 0.8918, 0.4176, 0.7557], ["Al", 0.4138, 0.5488, 0.1384], ["O", 0.4995, 0.3871, 0.807], ["Al", 0.6936, 0.2041, 0.9333], ["O", 0.8954, 0.137, 0.5863], ["Al", 0.5978, 0.3913, 0.1317], ["O", 0.4901, 0.7429, 0.6087], ["O", 0.4627, 0.3788, 0.423], ["O", 0.882, 0.5773, 0.0034], ["Si", 0.554, 0.6337, 0.5559], ["O", 0.202, 0.6692, 0.797], ["Al", 0.463, 0.8812, 0.8713], ["O", 0.3759, 0.9941, 0.8911], ["Al", 0.3467, 0.1253, 0.9266], ["Al", 0.0322, 0.4262, 0.7448], ["Al", 0.1195, 0.9758, 0.3846], ["Al", 0.2231, 0.0147, 0.1885], ["Si", 0.1958, 0.2396, 0.6265], ["O", 0.6237, 0.2586, 0.0503], ["Si", 0.98, 0.1765, 0.4977], ["Si", 0.9686, 0.364, 0.3516], ["O", 0.1466, 0.9939, 0.0426], ["Al", 0.3926, 0.3385, 0.2916], ["Si", 0.0679, 0.9016, 0.991], ["O", 0.1238, 0.3486, 0.0786], ["Al", 0.5166, 0.4906, 0.3595], ["O", 0.1466, 0.3107, 0.7395], ["O", 0.7083, 0.0525, 0.6906], ["Si", 0.3734, 0.0582, 0.6299], ["O", 0.6786, 0.6792, 0.0398], ["O", 0.0692, 0.8014, 0.0762], ["O", 0.4837, 0.0951, 0.6971], ["O", 0.2475, 0.0279, 0.345], ["Si", 0.7874, 0.6475, 0.4687], ["Al", 0.4207, 0.4586, 0.9165], ["O", 0.0873, 0.2242, 0.5587], ["O", 0.415, 0.486, 0.2606], ["O", 0.5609, 0.8585, 0.1469], ["O", 0.3743, 0.7878, 0.7849], ["Si", 0.9992, 0.5803, 0.9411], ["Si", 0.0876, 0.7486, 0.7988], ["O", 0.986, 0.7682, 0.2773], ["O", 0.5201, 0.5314, 0.633], ["O", 0.2813, 0.4077, 0.9223], ["O", 0.0384, 0.4535, 0.4187], ["O", 0.4146, 0.1952, 0.0258], ["O", 0.8481, 0.7618, 0.4643], ["O", 0.4092, 0.1048, 0.5155], ["Al", 0.2055, 0.6776, 0.0767], ["Si", 0.5566, 0.7468, 0.0704], ["O", 0.7535, 0.6066, 0.3493], ["O", 0.112, 0.9322, 0.2434], ["O", 0.2532, 0.1185, 0.6624], ["O", 0.0226, 0.0767, 0.4194], ["O", 0.0611, 0.4981, 0.631], ["O", 0.2775, 0.7422, 0.9781], ["O", 0.0576, 0.4699, 0.8801], ["Si", 0.5987, 0.0443, 0.7602], ["Si", 0.5166, 0.1938, 0.1046], ["O", 0.1981, 0.7259, 0.2103], ["O", 0.2644, 0.3442, 0.2329], ["Si", 0.7482, 0.5649, 0.0073], ["O", 0.7698, 0.0877, 0.9623], ["Al", 0.133, 0.7613, 0.5631], ["O", 0.7224, 0.5088, 0.89], ["O", 0.51, 0.3029, 0.6285], ["O", 0.4812, 0.9868, 0.3172], ["O", 0.3596, 0.2244, 0.8184], ["O", 0.3581, 0.9785, 0.1473], ["O", 0.4919, 0.4549, 0.0435], ["O", 0.5157, 0.6069, 0.4369], ["O", 0.061, 0.658, 0.4878], ["O", 0.684, 0.6537, 0.5546], ["Al", 0.4139, 0.2709, 0.499], ["Si", 0.0093, 0.5377, 0.5195], ["Al", 0.3796, 0.0737, 0.3767], ["Si", 0.0876, 0.8045, 0.2088], ["O", 0.1732, 0.1569, 0.1567], ["O", 0.0576, 0.2934, 0.2764], ["O", 0.483, 0.6655, 0.1355], ["Al", 0.9798, 0.766, 0.415], ["Si", 0.4865, 0.9675, 0.1883], ["O", 0.5058, 0.7834, 0.958], ["Al", 0.8429, 0.0835, 0.6955], ["O", 0.7645, 0.2958, 0.8653], ["O", 0.3703, 0.9288, 0.6318], ["Al", 0.7569, 0.4972, 0.2578], ["O", 0.6273, 0.4404, 0.2706], ["O", 0.9202, 0.2781, 0.4353], ["O", 0.2909, 0.3038, 0.5724], ["Al", 0.1103, 0.1392, 0.0261], ["Si", 0.5555, 0.418, 0.6864], ["O", 0.2715, 0.7495, 0.5894], ["Al", 0.2331, 0.2933, 0.8537], ["O", 0.9419, 0.9494, 0.9845], ["O", 0.8764, 0.5584, 0.5226], ["Si", 0.3152, 0.6921, 0.8623], ["O", 0.0961, 0.5888, 0.0324], ["O", 0.2045, 0.1799, 0.9313], ["O", 0.38, 0.2146, 0.3632], ["O", 0.5775, 0.9278, 0.803], ["Si", 0.8991, 0.0676, 0.936], ["O", 0.9933, 0.681, 0.8591], ["O", 0.5891, 0.1608, 0.8395], ["O", 0.2825, 0.5472, 0.0852], ["Al", 0.1845, 0.461, 0.0246], ["O", 0.056, 0.7826, 0.68], ["Si", 0.771, 0.4093, 0.805], ["Al", 0.486, 0.2404, 0.7596], ["O", 0.3981, 0.5862, 0.864], ["O", 0.9189, 0.0629, 0.8061], ["O", 0.0887, 0.8569, 0.4599], ["Si", 0.1577, 0.2914, 0.192], ["O", 0.6863, 0.4085, 0.7027], ["O", 0.8738, 0.4164, 0.2781], ["O", 0.5518, 0.0721, 0.1399], ["O", 0.1078, 0.8576, 0.8729], ["Si", 0.3735, 0.7977, 0.649]]}, "run_times": ["r²SCAN and HSE06 on the channel in our DFT code, 2 runs (3 to 12 atoms): 10 to 58 s each on 16 vCPUs (AMD EPYC).", "melt, quench and vibrations of the glass with PET-MAD, 6 runs (121 atoms): 1,973 to 2,787 s each on 4 vCPUs (AMD EPYC).", "r²SCAN relaxation of the glass in our DFT code, 6 runs (121 atoms): 88 to 274 s each on 16 vCPUs (AMD EPYC).", "levels of the glass in our DFT code, once with HSE06 and twice with dielectric-dependent PBE0, 6 runs (121 atoms): 221 to 248 s each on 16 vCPUs (AMD EPYC).", "melt and quench of the film with PET-MAD, 16 runs (155 atoms): 986 to 2,612 s each on 4 vCPUs (AMD EPYC, Intel Xeon).", "relaxation of the sheet on the film with PET-MAD and D3, 16 runs (191 atoms): 326 to 920 s each on 4 vCPUs (AMD EPYC, Intel Xeon).", "r²SCAN+rVV10 relaxation of the stack in our DFT code, 16 runs (191 atoms): 73 to 183 s each on 16 vCPUs (AMD EPYC, Intel Xeon)."]}